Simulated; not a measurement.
{"formula": "Ba2Te3", "space_group": "P-1", "property": "lattice thermal conductivity", "of": {"temperature_K": 600}, "method": {"name": "the phonons' Boltzmann equation with three-phonon, four-phonon and isotope scattering, and wave-like tunnelling between branches, on forces from r²SCAN+rVV10", "program": "The DFT code, phono3py 4.13 and FourPhonon 1.3, with our own scripts for the force constants", "known_error": "In our tests near 300 K, some in PBEsol, crystals that were too anharmonic for this method or had imaginary modes came out at 0.3 to 4 times the measured value."}, "notes": ["An element's sites are numbered in the order in which the structure lists them.", "Wavevectors q are in the reciprocal axes of the conventional cell.", "The values leave out spin–orbit coupling.", "The remaining notes are on the crystal's structure and ground state.", "Without spin–orbit coupling, a narrow gap in r²SCAN+rVV10 of a compound of Sb, Te, Hg or Tl can be too wide as well as too narrow."], "caution": "Some of these results are doubtful; see the notes after them.", "values": {"conductivity_W_per_m_K": null}, "structure": {"cell": {"a": 5.289, "b": 5.881, "c": 7.133, "alpha": 84.03, "beta": 78.66, "gamma": 73.53}, "sites": [["Ba", "2i", 0.3325, 0.2874, 0.2334], ["Te", "1a", 0, 0, 0], ["Te", "2i", 0.3014, 0.3077, 0.7226]], "relaxed_in": "r²SCAN+rVV10", "starting_structure": "a calculated one from the Alexandria database"}, "ground_state": {"method": "r²SCAN+rVV10", "program": "dft", "energy_above_hull_meV_per_atom": 72, "magnetic_order": "none"}, "notes_on_the_results": {"notes": ["The conductivity isn't settled, since in displacements as large as thermal motion's at 600 K the cubic forces are 33.8% of the harmonic ones, and we trust force constants of the lattice at rest only up to 30%. The fitted force constants give no imaginary phonon.", "Its phonons' widths are on average 11.1% of their frequencies, where we trust this perturbation theory only up to 8%. The solution itself came to 0.62 W/(m K), as a mean over directions. That and the figures below may be far off, and count as no values. In our tests, crystals that were too anharmonic mostly came out at 0.4 to 0.9 times their measured conductivities, but CuI at 4 times. The force constants were fitted to the forces in 238 randomly displaced supercells, with Born charges found by perturbation theory with r²SCAN.", "By direction, the solution came to 0.65 W/(m K) along a, 0.66 along b and 0.56 along c, and its principal values are 0.47, 0.66 and 0.73. The lowest lies 32° from the normal to a and b.", "The heat capacity is 0.99 MJ/(m³ K). In displacements as large as classical thermal motion's, the cubic forces are 34% of the harmonic ones. The strongest bonds set that figure, which says little of a loosely held atom. Over all the modes, most of which carry little heat, the phonons' widths are on average 11.1% of their frequencies. Four-phonon collisions make 17% of the scattering of those that carry the heat.", "Half of the heat is carried by phonons below 27 cm⁻¹, and nine tenths below 76, in a spectrum that reaches 145. Half is carried by free paths of over 6.1 nm, in modes that hold 1.8% of the heat capacity. Half is carried by phonons that are faster than 1.7 km/s, and half by those that live longer than 3.3 ps. These medians follow whichever modes still carry the heat, so more scattering can raise them.", "By frequency, in steps of 10 cm⁻¹ from zero, the shares of the heat are 13, 24, 18, 13, 8, 5, 6, 5, 3 and 2%, with 3% above 100. By branch, counted from the lowest at each wavevector, the first 6 carry 22, 33, 21, 4, 4 and 6%, and the other 9 together 11%.", "These are the 8 modes with the largest shares of the heat on this mesh of 2,805 wavevectors, each with its number of equivalent wavevectors, its frequency, speed and lifetime, and their joint share: branch 2 at q = (0, 0, 1/11), ×2, 7 cm⁻¹, 1.9 km/s, 130 ps, 2.9%; branch 2 at q = (1/17, −1/15, 0), ×2, 11 cm⁻¹, 1.7 km/s, 120 ps, 1.5%; branch 1 at q = (1/17, 0, 0), ×2, 5 cm⁻¹, 1.4 km/s, 140 ps, 1.5%; branch 3 at q = (0, 1/15, 0), ×2, 11 cm⁻¹, 3.1 km/s, 29 ps, 1.4%; branch 3 at q = (1/17, 0, 0), ×2, 12 cm⁻¹, 3.4 km/s, 20 ps, 1.2%; branch 2 at q = (1/17, 0, 0), ×2, 7 cm⁻¹, 2.4 km/s, 38 ps, 1.1%; branch 3 at q = (1/17, 0, 1/11), ×2, 16 cm⁻¹, 3.1 km/s, 20 ps, 1.0%; branch 1 at q = (0, 1/15, 0), ×2, 5 cm⁻¹, 1.5 km/s, 78 ps, 0.9%. The modes nearest Γ also stand for the longer waves that the mesh misses, so their shares, and those of the lowest frequencies, depend on the mesh. The four-phonon rates are sampled at random, so the lifetime and share of a mode that is scattered mostly that way can be far off.", "It would be 16% higher without four-phonon scattering, the same with one isotope of each element, and the same by relaxation times, which treat every collision as resisting the flow. Tunnelling between modes gives 24% of it, or 0.15 W/(m K), which is left out of the shares of the heat above. Our own correction for the longest sound waves, which phono3py's mesh samples poorly, gives 7% of the conductivity. In grains of 100 nm, whose walls scatter every phonon, it is 0.54 W/(m K), or 87% as much. That includes 0.15 W/(m K) of tunnelling, which was calculated again with the walls' scattering added to the modes' widths. Of the heat in those grains, tunnelling aside, half is carried below 31 cm⁻¹ and nine tenths below 80, and the lowest three branches carry 71%. With tunnelling, the conductivity within such a grain is 0.57 W/(m K) along a, 0.58 along b and 0.49 along c. Tunnelling isn't calculated again for the mean values without four-phonon scattering and with one isotope of each element, but is held at 0.15 W/(m K).", "By the fitted force constants, the lowest optical mode at Γ is 43 cm⁻¹, with 53% of its kinetic energy on Ba and 47% on Te (47% on Te2); and the lowest mode of the waves that double the cell, at q = (0, 0, 1/2), is 10 cm⁻¹, with 62% of its kinetic energy on Te (33% on Te2 and 29% on Te1) and 38% on Ba. Under 40 cm⁻¹ the fit can be off by tens of cm⁻¹, and can hide a weak instability. A mode can be low because its atoms are heavy, so these shares needn't show which atom is held most loosely.", "At 600 K its phonons are strongly damped. Heat then also shifts their frequencies, which is left out, and can change the value by a third or more.", "A separate calculation of its harmonic spectrum, by frozen waves, found no imaginary mode at its own wavevectors."]}, "run_times": {"this_property": ["Drawing of randomly displaced supercells: 2 s on 4 vCPUs (Intel Xeon).", "r²SCAN+rVV10 single point, 242 runs: from 9 s (20 atoms, 18 k-points) to 57 s (30 atoms, 20 k-points) on 16 vCPUs (Intel Xeon), summing to 1.8 h.", "r²SCAN DFPT permittivity and Born charges with their ground state (5 atoms, 120 k-points, 175-point k-mesh for the density and further k-points of its own for the field's response): 2.6 min on 16 vCPUs (Intel Xeon).", "phono3py and FourPhonon, phonon Boltzmann transport with three-phonon scattering and randomly sampled four-phonon processes, after a fit of force constants to given forces (5 atoms, 2,805 three-phonon q-points): 12 min on 16 vCPUs (AMD EPYC).", "Together these used 33 vCPU-hours."]}}